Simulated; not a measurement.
{"formula": "Ba2LaCu2NbO8", "space_group": "I4/mcm", "property": "Bader charges", "method": {"name": "r²SCAN+U (U = 3 eV on Cu), with Bader's analysis of the density", "program": "our DFT code", "known_error": "In our tests on over 100 crystals, our DFT code's and VASP's mean charges of an element differed by 0.01 e in the median, and by about 0.3 e at most, in perchlorates, where our DFT code's match a calculation with all the electrons."}, "notes": ["A Bader charge is not an oxidation state: in a salt it's usually smaller, and in an alloy it also counts how the atoms share the space.", "Our own script averages the atoms' charges, and gives any maximum of the density on a bond between two like atoms of a non-metal or metalloid to those atoms.", "The remaining notes are on the crystal's structure and ground state.", "In our tests on ten oxides and oxychlorides of divalent Cu, the gap in r²SCAN with a U missed measured ones by 0.4 eV on average, and was from 1.0 too narrow to 0.4 too wide.", "r²SCAN+U can choose the wrong magnetic order, or give one to a crystal that really has none."], "structure": {"cell": {"a": 5.61, "c": 24.182}, "sites": [["Ba", "8g", 0, 0.5, 0.0973], ["La", "4b", 0, 0.5, 0.25], ["Cu", "8f", 0, 0, 0.1768], ["Nb", "4c", 0, 0, 0], ["O", "8f", 0, 0, 0.0809], ["O", "8h", 0.2121, 0.7121, 0], ["O", "16l", 0.2493, 0.7493, 0.3149]], "relaxed_in": "r²SCAN+U (U = 3 eV on Cu)", "starting_structure": "a calculated one from the Materials Project"}, "values": {"mean_charges_e": {"Ba": 1.59, "La": 2.12, "Cu": 1.09, "Nb": 2.85, "O": -1.29}, "mean_basin_volumes_Å3": {"Ba": 21.7, "La": 17.1, "Cu": 10.2, "Nb": 8.8, "O": 12.6}}, "ground_state": {"method": "r²SCAN+U", "program": "our DFT code", "energy_above_hull_meV_per_atom": 0, "magnetic_order": "antiferromagnetic"}, "run_times": {"this_property": ["Our DFT code, r²SCAN+U single point with Bader charges (28 atoms, 100 k-points, spin-polarised): 47 s on 16 vCPUs (AMD EPYC)."]}}